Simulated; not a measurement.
{"formula": "LaRuAl", "space_group": "Pnma", "property": "Bader charges", "method": {"name": "r²SCAN, with Bader's analysis of the density", "program": "our DFT code", "known_error": "In our tests on over 100 crystals, our DFT code's and VASP's mean charges of an element differed by 0.01 e in the median, and by about 0.3 e at most, in perchlorates, where our DFT code's match a calculation with all the electrons."}, "notes": ["A Bader charge is not an oxidation state: in a salt it's usually smaller, and in an alloy it also counts how the atoms share the space.", "Our own script averages the atoms' charges, and gives any maximum of the density on a bond between two like atoms of a non-metal or metalloid to those atoms.", "Electrons between the atoms, as in an electride, count as an atom's unless the density has a maximum there."], "structure": {"cell": {"a": 7.221, "b": 4.026, "c": 8.53}, "sites": [["La", "4c", 0.0274, 0.25, 0.1832], ["Ru", "4c", 0.2754, 0.25, 0.8742], ["Al", "4c", 0.1298, 0.25, 0.5507]], "relaxed_in": "r²SCAN", "starting_structure": "a calculated one from the Alexandria database"}, "values": {"mean_charges_e": {"La": 1.22, "Ru": -2.3, "Al": 1.07}, "mean_basin_volumes_Å3": {"La": 21.6, "Ru": 28.5, "Al": 11.9}}, "ground_state": {"method": "r²SCAN", "program": "our DFT code", "energy_above_hull_meV_per_atom": 66, "magnetic_order": "none"}, "run_times": {"this_property": ["Our DFT code, r²SCAN single point with Bader charges (12 atoms, 360 k-points): 14 s on 16 vCPUs (AMD EPYC)."]}}